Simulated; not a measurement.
{"formula": "Sr2(SO3)(SO4)", "space_group": "Cm", "property": "infrared spectrum", "method": {"name": "r²SCAN, from the harmonic vibrations at Γ and the Born charges", "program": "dft", "known_error": "In our tests of r²SCAN on 200 measured infrared and Raman lines of 41 crystals, half of the frequencies were within 1.6% and nine in ten within 7%, soft ones worst, but no intensity was compared with a measurement."}, "notes": ["By symmetry, the optical modes are 17A′ + 13A″, seen in both Raman and infrared spectra.", "Only a few kinds of bond are examined in naming a mode's motion, so it may also stretch others.", "The lines are at their harmonic, transverse frequencies. Stability away from Γ wasn't calculated. Intensities are areas, averaged over directions and for a mole of the formula as it's written. A relative one has the largest as 100. Brackets give the direction of the field that is absorbed. Only the main shares of the kinetic energy are given.", "The remaining notes are on the crystal's structure and ground state.", "The gap in r²SCAN is typically 20 to 30% too narrow, by our tests."], "caution": "Some of these results are doubtful; see the notes after them.", "values": {"infrared_active_lines": 30, "strongest_line_cm-1": 945, "its_intensity_km_per_mol": 909, "total_intensity_km_per_mol": 5832, "highest_polar_longitudinal_frequency_cm-1": 1182, "lines": [{"frequency_cm-1": 70, "symmetry": "A″ (∥ b)", "relative_intensity": 0, "raman_active": true, "kinetic_energy": "Sr 86%"}, {"frequency_cm-1": 104, "symmetry": "A′ (⊥ b)", "relative_intensity": 5, "raman_active": true, "kinetic_energy": "O 81%", "motion": "turns SO₄ groups"}, {"frequency_cm-1": 112, "symmetry": "A″ (∥ b)", "relative_intensity": 0, "raman_active": true, "kinetic_energy": "O 46%, S 30%, Sr 24%"}, {"frequency_cm-1": 118, "symmetry": "A′ (⊥ b)", "relative_intensity": 0, "raman_active": true, "kinetic_energy": "Sr 53%, O 31%, S 16%"}, {"frequency_cm-1": 128, "symmetry": "A′ (⊥ b)", "relative_intensity": 11, "raman_active": true, "kinetic_energy": "O 71%, Sr 22%"}, {"frequency_cm-1": 141, "symmetry": "A″ (∥ b)", "relative_intensity": 1, "raman_active": true, "kinetic_energy": "Sr 67%, O 31%"}, {"frequency_cm-1": 152, "symmetry": "A″ (∥ b)", "relative_intensity": 12, "raman_active": true, "kinetic_energy": "O 67%, Sr 25%"}, {"frequency_cm-1": 158, "symmetry": "A′ (⊥ b)", "relative_intensity": 6, "raman_active": true, "kinetic_energy": "O 64%, S 22%"}, {"frequency_cm-1": 181, "symmetry": "A′ (⊥ b)", "relative_intensity": 32, "raman_active": true, "kinetic_energy": "Sr 47%, O 39%"}, {"frequency_cm-1": 196, "symmetry": "A′ (⊥ b)", "relative_intensity": 11, "raman_active": true, "kinetic_energy": "O 52%, S 29%, Sr 20%"}, {"frequency_cm-1": 203, "symmetry": "A″ (∥ b)", "relative_intensity": 0, "raman_active": true, "kinetic_energy": "O 99%", "motion": "turns SO₄ groups"}, {"frequency_cm-1": 209, "symmetry": "A′ (⊥ b)", "relative_intensity": 2, "raman_active": true, "kinetic_energy": "O 46%, Sr 31%, S 23%"}, {"frequency_cm-1": 218, "symmetry": "A″ (∥ b)", "relative_intensity": 10, "raman_active": true, "kinetic_energy": "O 82%"}, {"frequency_cm-1": 224, "symmetry": "A″ (∥ b)", "relative_intensity": 4, "raman_active": true, "kinetic_energy": "O 78%"}, {"frequency_cm-1": 243, "symmetry": "A″ (∥ b)", "relative_intensity": 10, "raman_active": true, "kinetic_energy": "O 70%, Sr 21%"}, {"frequency_cm-1": 434, "symmetry": "A′ (⊥ b)", "relative_intensity": 0, "raman_active": true, "kinetic_energy": "O 100%", "motion": "bends SO₄ groups"}, {"frequency_cm-1": 454, "symmetry": "A′ (⊥ b)", "relative_intensity": 2, "raman_active": true, "kinetic_energy": "O 86%", "motion": "bends SO₃ groups"}, {"frequency_cm-1": 487, "symmetry": "A″ (∥ b)", "relative_intensity": 1, "raman_active": true, "kinetic_energy": "O 98%", "motion": "bends SO₄ groups"}, {"frequency_cm-1": 517, "symmetry": "A″ (∥ b)", "relative_intensity": 3, "raman_active": true, "kinetic_energy": "O 92%", "motion": "bends SO₃ groups"}, {"frequency_cm-1": 588, "symmetry": "A′ (⊥ b)", "relative_intensity": 12, "raman_active": true, "kinetic_energy": "O 77%, S 23%", "motion": "bends SO₄ groups"}, {"frequency_cm-1": 603, "symmetry": "A′ (⊥ b)", "relative_intensity": 15, "raman_active": true, "kinetic_energy": "O 71%, S 29%", "motion": "bends SO₄ groups"}, {"frequency_cm-1": 623, "symmetry": "A′ (⊥ b)", "relative_intensity": 0, "raman_active": true, "kinetic_energy": "O 74%, S 25%"}, {"frequency_cm-1": 644, "symmetry": "A″ (∥ b)", "relative_intensity": 15, "raman_active": true, "kinetic_energy": "O 78%, S 22%", "motion": "bends SO₄ groups"}, {"frequency_cm-1": 935, "symmetry": "A′ (⊥ b)", "relative_intensity": 76, "raman_active": true, "kinetic_energy": "O 63%, S 37%", "motion": "stretches S–O antisymmetrically"}, {"frequency_cm-1": 945, "symmetry": "A″ (∥ b)", "relative_intensity": 100, "raman_active": true, "kinetic_energy": "O 59%, S 41%", "motion": "stretches S–O antisymmetrically"}, {"frequency_cm-1": 982, "symmetry": "A′ (⊥ b)", "relative_intensity": 56, "raman_active": true, "kinetic_energy": "O 71%, S 29%", "motion": "stretches S–O"}, {"frequency_cm-1": 987, "symmetry": "A′ (⊥ b)", "relative_intensity": 1, "raman_active": true, "kinetic_energy": "O 100%", "motion": "stretches S–O symmetrically"}, {"frequency_cm-1": 1091, "symmetry": "A′ (⊥ b)", "relative_intensity": 78, "raman_active": true, "kinetic_energy": "O 56%, S 44%", "motion": "stretches S–O antisymmetrically"}, {"frequency_cm-1": 1119, "symmetry": "A″ (∥ b)", "relative_intensity": 80, "raman_active": true, "kinetic_energy": "O 55%, S 45%", "motion": "stretches S–O antisymmetrically"}, {"frequency_cm-1": 1123, "symmetry": "A′ (⊥ b)", "relative_intensity": 96, "raman_active": true, "kinetic_energy": "O 55%, S 45%", "motion": "stretches S–O antisymmetrically"}]}, "structure": {"cell": {"a": 8.354, "b": 8.654, "c": 4.893, "beta": 111.24}, "sites": [["Sr", "4b", 0, 0.2286, 0], ["S", "2a", 0.2499, 0, 0.6167], ["S", "2a", 0.7433, 0, 0.3843], ["O", "2a", 0.1758, 0, 0.2929], ["O", "2a", 0.4406, 0, 0.7246], ["O", "2a", 0.8534, 0, 0.7093], ["O", "4b", 0.1959, 0.1425, 0.728], ["O", "4b", 0.3, 0.3567, 0.2588]], "relaxed_in": "r²SCAN", "starting_structure": "a calculated one from the Alexandria database"}, "ground_state": {"method": "r²SCAN", "program": "dft", "energy_above_hull_meV_per_atom": 89, "magnetic_order": "none"}, "notes_on_the_results": {"notes": ["The second strongest line, at 1123 cm⁻¹, is 96% as strong as the strongest, so a small error could make them change places.", "The Born charges, as means over directions and each element's atoms, are 2.55 for Sr, 2.89 for S and −1.55 for O. A line's dipole needn't follow from the mean Born charges, since their principal values run from 1.26 to 3.79 for S and from −2.91 to −0.81 for O."]}, "run_times": {"this_property": ["r²SCAN DFPT Γ-point phonons, permittivity and Born charges with their ground state (11 atoms, 60 k-points, further k-points of its own for the field's response): 26 s on 16 vCPUs (Intel Xeon)."]}}